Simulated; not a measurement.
{"formula": "La2Ir4Sn3Sb", "space_group": "P-4m2", "property": "plasma frequency and Fermi velocity", "method": {"name": "r²SCAN", "program": "The DFT code and BoltzTraP2 26.3.1", "known_error": "In our tests on 28 metals, its plasma frequencies missed the measured ones by 13% in the median and were mostly too high, most of all in the magnets Fe and FeSn, at 1.7 and 2.6 times the measured."}, "notes": ["BoltzTraP2 interpolated the bands from 234 irreducible k-points. The sums over the Fermi surface are at 300 K, without spin–orbit coupling. The plasma frequency is Drude's, unscreened. All electrons are taken to have one mean free path λ, which isn't calculated. Correlations that make electrons heavier are left out."], "structure": {"cell": {"a": 4.523, "c": 10.721}, "sites": [["La", "2g", 0, 0.5, 0.25], ["Ir", "1a", 0, 0, 0], ["Ir", "1b", 0.5, 0.5, 0], ["Ir", "2g", 0, 0.5, 0.6268], ["Sn", "1c", 0.5, 0.5, 0.5], ["Sn", "2g", 0, 0.5, 0.8698], ["Sb", "1d", 0, 0, 0.5]], "relaxed_in": "r²SCAN", "starting_structure": "a calculated one from the Alexandria database"}, "values": {"plasma_frequency_eV": 3.24, "rms_fermi_velocity_1e5_m_per_s": 4.77, "resistivity_times_mean_free_path_1e-16_ohm_m2": 23.0, "lowest_plasma_frequency_eV": 1.39, "highest_plasma_frequency_eV": 3.84, "resistivity_times_mean_free_path_along_best_axis_1e-16_ohm_m2": 16.4, "resistivity_times_mean_free_path_along_worst_axis_1e-16_ohm_m2": 123}, "ground_state": {"method": "r²SCAN", "program": "dft", "energy_above_hull_meV_per_atom": 8, "magnetic_order": "none"}, "notes_on_the_results": {"notes": ["The plasma frequency is 3.84 eV in the ab plane and 1.39 along c, with a root mean square of 3.24. On their own k-mesh, these sums have 0.39 states per eV and atom at the Fermi level.", "The resistivity times λ is 16.4 × 10⁻¹⁶ Ω m² in the ab plane and 123 along c, with a harmonic mean of 23.0."]}, "run_times": {"this_property": ["r²SCAN single point with band energies (10 atoms, 196 k-points, bands at 42 k-points): 31 s on 4 vCPUs (AMD EPYC).", "r²SCAN single point with band energies, 4 runs (10 atoms, 196 k-points): from 16 s (bands at 105 k-points) to 37 s (bands at 320 k-points) on 16 vCPUs (AMD EPYC), summing to 1.8 min.", "BoltzTraP2, band interpolation and Boltzmann transport, 3 runs (10 atoms, 8 bands): from 4 s (42 irreducible k-points) to 5 s (234 irreducible k-points) on 4 vCPUs (AMD EPYC), summing to 14 s.", "Together these used 32 vCPU-minutes."]}}